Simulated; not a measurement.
{"formula": "BiCo2O6", "space_group": "P-31m", "property": "magnetic moments under pressure", "method": {"name": "r²SCAN+U (U = 2.3 eV on Co), from cells of slightly less and more volume with the shape and atoms relaxed, at 0 K", "program": "dft", "known_error": "In our tests of r²SCAN on three strongly magnetic metals, the net moment's fall with pressure was within 12% of the measured one in two of them, but three times too small in YFe₂, and in 29 crystals whose d ln m/d ln V was 1 or more, another meta-GGA found no magnetic order in half, and typically differed by a factor of two in the rest."}, "notes": ["The values leave out spin–orbit coupling.", "The remaining notes are on the crystal's structure and ground state.", "r²SCAN+U can choose the wrong magnetic order, or give one to a crystal that really has none."], "caution": "The crystal's structure or ground state is in some doubt; see the notes after the results.", "structure": {"cell": {"a": 4.877, "c": 4.458}, "sites": [["Bi", "1a", 0, 0, 0], ["Co", "2d", "1/3", "2/3", 0.5], ["O", "6k", 0.3667, 0, 0.2695]], "relaxed_in": "r²SCAN+U (U = 2.3 eV on Co)", "starting_structure": "a calculated one from the Alexandria database"}, "values": {"log_moment_slope_with_log_volume": 0.36, "hydrostatic_bulk_modulus_GPa": 189}, "ground_state": {"method": "r²SCAN+U", "program": "dft", "energy_above_hull_meV_per_atom": 99, "magnetic_order": "ferromagnetic"}, "notes_on_the_results": {"notes": ["With 2% less and more volume (steps of 0.02 in ln V), and the shape and atoms relaxed, in the same magnetic order, the pressure changes by +4.00 and −3.55 GPa, which is a bulk modulus of 189 GPa. Each 1% of volume changes a by 0.26% and c by 0.49%.", "The integral of the spin density's size, which is 0.12 μB per atom, changes by −0.66% when squeezed and by +0.78% when stretched, so d ln m/d ln V is 0.36. The net moment changes by 0.000 and +0.001 μB per formula unit.", "The remaining notes are on the crystal's structure and ground state.", "The Co ions lie on a symmetry axis and, by a rough count from the net moment, may have their d level partly filled. Uniform strains that split it led to no clearly lower state, but no run started from a Jahn–Teller distortion that alternates from ion to ion. So r²SCAN+U could have missed a gap that needs such a distortion, or an order of the orbitals or charges.", "The crystal comes out as a metal with its U, which suits insulators: a U favours moments, and an order of charges or orbitals that would open a gap can be missed."]}, "run_times": {"this_property": ["r²SCAN+U relaxation in a fixed cell, 5 runs (9 atoms, 1,100 k-points, spin-polarised): from 11 s (1 step) to 25 s (3 steps) on 16 vCPUs (AMD EPYC), summing to 89 s."]}}